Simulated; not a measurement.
{"formula": "Sr2RuO4", "space_group": "I4/mmm", "property": "the elastic constants, and the bulk, shear and Young's moduli", "method": {"name": "small strains, starting from the crystal as relaxed in revTPSS", "program": "VASP 6.6.1", "run_in": "revTPSS", "as_run": ["VASP strained the relaxed crystal, in revTPSS."], "in_general": "The cell is strained slightly along each independent direction, its atoms are relaxed, and the elastic constants are read from the stresses, in the ground state's own method and magnetic order. The moduli are Hill's means for a dense polycrystal at 0 K. They say how a perfect crystal gives at first, and nothing of when it yields or breaks. Our DFT code, VASP or ABINIT gives the forces and stresses, and our own scripts fit the constants to them. Outside our DFT code they also relax the atoms, and they correct VASP's stress for its cutoff.", "caveats": ["The ground state's runs didn't search the filling of the open d or f shell, so a state of lower energy, perhaps with a gap, may have been missed."]}, "notes": ["VASP strained the relaxed crystal, in revTPSS."], "values": {"bulk_modulus_in_GPa": null, "shear_modulus_in_GPa": null, "Young's_modulus_in_GPa": null}, "structure": {"cell": {"a": 3.869, "c": 12.759}, "sites": [["Sr", "4e", 0, 0, 0.3535], ["Ru", "2a", 0, 0, 0], ["O", "4c", 0, 0.5, 0], ["O", "4e", 0, 0, 0.1625]], "relaxed_in": "revTPSS", "starting_structure": "a measured one from the Crystallography Open Database"}, "notes_on_the_results": {"notes": ["Stiffness: no result. A strained cell's calculation didn't finish."]}, "run_times": {"this_calculation": ["The learned potential PET-OMat, finite-difference Hessian to precondition DFT's relaxation, 7 runs (28 atoms): 13 to 14 s each on 4 vCPUs (AMD EPYC), summing to 95 s.", "VASP, revTPSS relaxation in a fixed cell for the elastic constants, 6 runs (28 atoms, 252 k-points, spin-polarised): from 2.0 h to 3.5 h (both of those: 4 steps) on 32 vCPUs (AMD EPYC), summing to 16 h.", "VASP, revTPSS relaxation in a fixed cell for the elastic constants, unfinished (28 atoms, 252 k-points, spin-polarised): 5.0 h on 32 vCPUs (AMD EPYC).", "Together these used 665 vCPU-hours."]}}